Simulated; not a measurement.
{"formula": "TlBa2NpF8", "space_group": "I-4m2", "property": "effective masses", "method": {"name": "r²SCAN without spin–orbit coupling or phonons, as the bare bands' conductivity masses, averaged over each edge's carriers at 300 K", "program": "The DFT code and BoltzTraP2 26.3.1"}, "notes": ["A carrier's mass is the harmonic mean over directions.", "The distance to the next band is the least at one k-point, among the states within 0.1 eV of the edge.", "The masses are averaged over magnetic domains.", "The moments are held in their order, which a real crystal may have lost at 300 K. Another order, even of nearly the same energy, can halve or double a heavy mass.", "Values are capped at 50 mₑ. A heavier mass is only rough, and the interpolation's noise can make it far too light.", "In reality an actinide's 5f bands are much changed by spin–orbit coupling and by correlation, which are left out, so the figures for any edge that is made of them are only a rough guide.", "The remaining notes are on the crystal's structure and ground state.", "A partly filled 5f shell has several states in r²SCAN, and a calculation can end in one that is up to 0.1 eV per atom above the lowest, with another gap and another ranking of the magnetic orders.", "The ground state's moments on neptunium are the spins alone, without the orbital moments that spin–orbit coupling brings. The real moments on neptunium, and their order, may be quite different, or they may vanish.", "r²SCAN puts the filled 5f levels of neptunium too high and the empty ones too low, so the real gap may be much wider than r²SCAN's, as it was by 1.5 to 2 eV in our tests of three dioxides.", "With spin–orbit coupling a gap in r²SCAN is usually too narrow, so it needn't be nearer the real one than the gap without.", "r²SCAN can choose the wrong magnetic order, or give one to a crystal that really has none."], "caution": "Some of these results are doubtful; see the notes after them.", "values": {"electron_mass_mₑ": 4.1, "electron_masses_by_direction_mₑ": {"in the ab plane": 2.8, "along c": 41}, "electron_density_of_states_mass_mₑ": 5.4, "effective_density_of_conduction_states_at_300_K_per_cm3": 3.1e+20, "distance_to_the_next_conduction_band_of_its_spin_eV": 0.04, "hole_mass_mₑ": "over 50", "hole_masses_by_direction_mₑ": {"in the ab plane": "over 50", "along c": "over 50"}, "hole_density_of_states_mass_mₑ": 24, "effective_density_of_valence_states_at_300_K_per_cm3": 2.9e+21, "distance_to_the_next_valence_band_of_its_spin_eV": 0.03}, "structure": {"cell": {"a": 6.064, "c": 12.343}, "sites": [["Tl", "2a", 0, 0, 0], ["Ba", "2b", 0, 0, 0.5], ["Ba", "2c", 0, 0.5, 0.25], ["Np", "2d", 0, 0.5, 0.75], ["F", "16j", 0.2245, 0.2578, 0.6376]], "relaxed_in": "r²SCAN", "starting_structure": "a calculated one from the Alexandria database"}, "ground_state": {"method": "r²SCAN", "program": "dft", "energy_above_hull_meV_per_atom": 28, "magnetic_order": "antiferromagnetic"}, "notes_on_the_results": {"notes": ["Holes: 100 mₑ in the ab plane and 12000 along c, with a harmonic mean of 150. Their density-of-states mass, with all bands and valleys, is 23.6 mₑ. At the edge's own wavevector, the next band of its spin lies 0.07 eV lower. Among the states within 0.1 eV of the edge, that vertical distance falls to about 0.03 eV.", "The gap of these bands, 1.89 eV, is well under HSE06's, 3.32, so their edges may be other states than the real ones, or have other shapes.", "The magnetic cell is twice as large as the crystal's primitive cell. That folds the bands, so the next band can be the same one, brought from another wavevector.", "The remaining notes are on the crystal's structure and ground state.", "A distortion to a lower symmetry strains the crystal by up to 0.3% and shifts atoms by up to 0.02 Å, which is averaged out in the structure that is given."], "on_the_method": {"known_error": "We have no test on magnets or on bands as narrow as its electrons' and holes', whose masses depend strongly on the functional, and whose real carriers often hop as small polarons."}}, "run_times": {"this_property": ["r²SCAN single point with band energies, 6 runs (24 atoms, 98 k-points, spin-polarised): from 2.3 min (bands at 1 k-point) to 9.4 min (bands at 320 k-points) on 16 vCPUs, summing to 34 min.", "BoltzTraP2, band interpolation and Boltzmann transport (24 atoms, 18 bands, 444 irreducible k-points): 8 s on 4 vCPUs (AMD EPYC).", "Together these used 9.1 vCPU-hours."]}}